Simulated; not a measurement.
{"formula": "PSe", "space_group": "C2/m", "property": "relaxed structure and formation energy", "method": {"name": "r²SCAN+rVV10", "program": "dft", "known_error": "On crystals of molecules or chains in our tests, it missed measured formation enthalpies by 0.07 eV per atom and volumes by 3% on average. Its competing phases and elements may have used any of our builds. Put on one zero, their energies agreed within 0.13 meV per atom in nine of ten, but about one magnetic run in fifty ended in another state."}, "notes": ["The hull is built from a list of measured and predicted phases of these elements, in the same method. Most of those were relaxed by a learned potential and then loosely by DFT, which in a few left the potential's cell as it was.", "The gap in r²SCAN+rVV10 is typically 20 to 30% too narrow, by our tests."], "values": {"formation_energy_eV_per_atom": -0.006, "energy_above_hull_meV_per_atom": 76, "cohesive_energy_eV_per_atom": 3.13, "band_gap_eV": 1.26, "gap_is_direct": false, "least_direct_gap_eV": 1.66, "density_g_per_cm3": 3.33, "volume_Å3_per_atom": 27.4, "magnetic_order": "none", "dimensions_of_bonding": 1, "is_polar": false, "nearest_neighbours_Å": {"P–P": 2.23, "P–Se": 2.31}, "neighbours": {"P": "1 P at 2.23 Å and 2 Se at 2.31 Å", "Se": "2 P at 2.31 Å (93° apart)"}, "lowest_mixture_of_other_formulas": [{"formula": "P2Se3", "space_group": "P2_1/c", "share_of_atoms": 0.833, "formation_energy_eV_per_atom": -0.069, "structure_is_by_analogy": true}, {"formula": "P", "share_of_atoms": 0.167}], "energy_above_that_mixture_meV_per_atom": 52}, "structure": {"cell": {"a": 10.965, "b": 3.349, "c": 6.811, "beta": 118.79}, "sites": [["P", "4i", 0.0592, 0, 0.1867], ["Se", "4i", 0.2911, 0, 0.7963]], "relaxed_in": "r²SCAN+rVV10", "before_relaxation": {"source": "a calculated one from the Alexandria database", "space_group": "C2/m", "cell": {"a": 12.212, "b": 3.371, "c": 7.581, "beta": 123.27}, "sites": [["P", "4i", 0.0621, 0, 0.1759], ["Se", "4i", 0.3005, 0, 0.8061]]}}, "notes_on_the_results": {"notes": ["DFT reaches this structure both by itself and after a learned potential has taken the relaxation's first steps. No distortion of lower symmetry was looked for, except any that an order of spins or orbitals brings, so the crystal may be unstable against one.", "The strongest bonds, judged by their lengths, form chains, and the shortest contact between those is P–Se at 3.68 Å.", "The formation energy is relative to black P (measured enthalpies usually start from red P or else from white P, which lies higher) and trigonal Se.", "The crystal lies 76 meV per atom above another structure of this formula, one from the Materials Project in space group P2_1/c. That structure has a formation energy of −0.082 eV per atom and 26.4 Å³ per atom, and is listed with 32 atoms in its primitive cell. On its own mesh of k-points, that structure's gap is 2.4 eV in r²SCAN+rVV10. The Materials Project or the COD lists a sample in that space group.", "No moments survive from a start with parallel spins.", "The band gap is indirect, from a point near k = (1, 0.14, −0.5) to a point near k = (1.05, 0, −0.17). The least direct gap lies at the zone-boundary point k = (1, 0, −0.5). Here k is in the reciprocal axes of the conventional cell."]}, "run_times": {"relaxation_and_ground_state": ["The learned potential PET-MAD, first guess at the structure, which DFT may not use (4 atoms): 14 s on 4 vCPUs (AMD EPYC).", "r²SCAN+rVV10 single point, 2 runs (4 atoms, 81 k-points, spin-polarised): 10 to 11 s each on 4 vCPUs (Intel Xeon).", "r²SCAN+rVV10 relaxation, 4 runs (4 atoms): from 8 s (48 k-points, 7 steps) to 28 s (60 k-points, 9 steps) on 4 vCPUs (Intel Xeon), summing to 60 s.", "r²SCAN+rVV10 relaxation (4 atoms, 400 k-points, 8 steps): 10 s on 16 vCPUs (AMD EPYC).", "r²SCAN+rVV10 single point with band energies, 4 runs (4 atoms, 108 k-points): from 4 s (bands at 29 k-points) to 21 s (bands at 157 k-points) on 4 vCPUs (Intel Xeon), summing to 33 s.", "Together these used 11 vCPU-minutes."]}}